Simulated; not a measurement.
{"formula": "CaLaFeSbO6", "space_group": "P1", "property": "a calculation that gave no result", "of": {"calculation": "a slab", "settings": {"faces": 3, "most_electrons": 3000, "hybrid_electrons": 1650, "states": true, "thickness": 12, "hybrid": true}, "face": "(1 0 0)", "cut": "2 of 2"}, "method": {"name": "a slab, for the crystal as relaxed in r²SCAN+U (U = 2.5 eV on Fe)", "program": "dft"}, "notes": ["Those differ slightly, which adds to the error of any difference between the runs, and can by itself fail a check.", "The remaining notes are on the crystal's structure and ground state.", "In our tests on oxides, the gap in r²SCAN with a U missed measured ones by 0.5 eV on average, and was about as often too wide as too narrow.", "r²SCAN+U can choose the wrong magnetic order, or give one to a crystal that really has none."], "structure": {"cell": {"a": 5.555, "b": 5.691, "c": 8.011, "alpha": 90.35, "beta": 90.38, "gamma": 91.66}, "sites": [["Ca", "1a", 0, 0, 0], ["Ca", "1a", 0.4909, 0.3951, 0.4963], ["La", "1a", 0.0164, 0.903, 0.4952], ["La", "1a", 0.5282, 0.4922, 0.9955], ["Fe", "1a", 0.0116, 0.4474, 0.2477], ["Fe", "1a", 0.5119, 0.9473, 0.7467], ["Sb", "1a", 0.0128, 0.4461, 0.7458], ["Sb", "1a", 0.5088, 0.9494, 0.245], ["O", "1a", 0.1054, 0.411, 0.9843], ["O", "1a", 0.208, 0.1707, 0.6902], ["O", "1a", 0.2272, 0.1438, 0.2922], ["O", "1a", 0.305, 0.6474, 0.6974], ["O", "1a", 0.3141, 0.6569, 0.2977], ["O", "1a", 0.4106, 0.9192, 0.0079], ["O", "1a", 0.5991, 0.9827, 0.4839], ["O", "1a", 0.7108, 0.2373, 0.1976], ["O", "1a", 0.7257, 0.2396, 0.7941], ["O", "1a", 0.7947, 0.7578, 0.1978], ["O", "1a", 0.8252, 0.7278, 0.8039], ["O", "1a", 0.908, 0.4774, 0.5096]], "relaxed_in": "r²SCAN+U (U = 2.5 eV on Fe)", "starting_structure": "a calculated one from the Materials Project"}, "ground_state": {"method": "r²SCAN+U", "program": "dft", "energy_above_hull_meV_per_atom": 21, "magnetic_order": "antiferromagnetic"}, "notes_on_the_results": {"notes": ["The slab of (1 0 0) gave no values. A run needed more time or memory than it was given."]}, "run_times": {"this_calculation": ["The learned potential PET-OMat, first guess at the structure, which DFT may not use (40 atoms): 16 s on 4 vCPUs (AMD EPYC).", "The learned potential PET-OMat, screening and relaxations of candidate slabs, 5 runs: from 92 s (at most 96 atoms, 1 face) to 6.5 min (at most 96 atoms, 8 faces) on 16 vCPUs, summing to 19 min.", "r²SCAN+U single point, 22 runs (spin-polarised): from 25 s (40 atoms, 3×3×3 k-mesh) to 33 min (200 atoms, 6 k-points, cell with vacuum) on 16 vCPUs, summing to 2.6 h.", "r²SCAN+U single point, 5 runs (spin-polarised, cell with vacuum): from 15 min (120 atoms, 6 k-points) to 3.4 h (200 atoms, 28 k-points) on 32 vCPUs, summing to 6.7 h.", "r²SCAN+U relaxation in a fixed cell, 9 runs (spin-polarised): from 92 s (40 atoms, 30 k-points, 5 steps) to 27 min (120 atoms, 3 k-points, cell with vacuum, 21 steps) on 16 vCPUs, summing to 80 min.", "r²SCAN+U relaxation in a fixed cell, 2 runs (200 atoms, 6 k-points, spin-polarised, cell with vacuum): 16 min (9 steps) and 22 min (11 steps) on 32 vCPUs (AMD EPYC).", "r²SCAN+U single point with band energies (200 atoms, 8 k-points, bands at 17 k-points, spin-polarised, cell with vacuum): 35 min on 32 vCPUs (Intel Xeon).", "r²SCAN+U single point with band energies, 4 runs (spin-polarised): from 20 s (40 atoms, 16 k-points, bands at 1 k-point) to 71 min (200 atoms, 8 k-points, bands at 17 k-points, cell with vacuum) on 16 vCPUs, summing to 88 min.", "HSE06 single point with band energies (40 atoms, 16 k-points, bands at 1 k-point, spin-polarised): 2.9 min on 32 vCPUs (AMD EPYC).", "PBEsol+U single point, 2 runs (40 atoms, 8 k-points, spin-polarised): 16 to 50 s each on 4 vCPUs.", "PBEsol+U search for the lowest filling of the orbitals (40 atoms, 8 k-points, spin-polarised, light settings): 4.3 min on 4 vCPUs (Intel Xeon Platinum 8175M).", "HSE06 single point with band energies (40 atoms, 16 k-points, bands at 1 k-point, spin-polarised): 13 min on 32 vCPUs (AMD EPYC).", "HSE06 single point, with its SCF unconverged, 4 runs (120 atoms, 3 k-points, spin-polarised, cell with vacuum): 46 to 70 min each on 32 vCPUs (Intel Xeon), summing to 3.9 h.", "r²SCAN+U single point, 2 runs (6 k-points, spin-polarised, cell with vacuum): 39 min (120 atoms) and 2.0 h (200 atoms) on 32 vCPUs (Intel Xeon).", "r²SCAN+U relaxation in a fixed cell, with its SCF unconverged (80 atoms, 4 k-points, spin-polarised, cell with vacuum): 11 min on 16 vCPUs (AMD EPYC).", "r²SCAN+U relaxation in a fixed cell (80 atoms, 4 k-points, spin-polarised, cell with vacuum, 6 steps): 72 min on 32 vCPUs (Intel Xeon).", "r²SCAN+U single point, with its SCF unconverged, 5 runs (120 atoms, spin-polarised, cell with vacuum): from 25 min (6 k-points) to 6.8 h (35 k-points) on 32 vCPUs, summing to 12 h.", "r²SCAN+U single point, out of memory, 2 runs (120 atoms, spin-polarised, cell with vacuum): 7 s (6 k-points) and 58 s (35 k-points) on 32 vCPUs.", "HSE06 single point (80 atoms, 4 k-points, spin-polarised, cell with vacuum): 5.2 h on 32 vCPUs (Intel Xeon).", "Together these used 1157 vCPU-hours."]}}